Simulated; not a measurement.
{"formula": "VSeS", "space_group": "R-3m", "property": "magnetocrystalline anisotropy and orbital moments", "method": {"name": "r²SCAN with spin–orbit coupling, in the projected form, by second variation, summed by tetrahedra", "program": "dft", "known_error": "On 20 ferromagnetic metals in our tests, given their measured structures and orders, it had the measured easy direction for 16 and the anisotropy constant within a factor of two for 10, but another order can reverse its sign. r²SCAN has no unique form for spins that can tilt. On 60 random magnets with small cells, in the DFT code but with smearing, older PAW data and coarser k-meshes, the spin–orbit part in its multicollinear form, which we trust less, differed from the projected form's by a median of 21%, and had the other sign for 6. In the projected form, second variation came within 10% of self-consistent runs for 56 of the 58 of those that had both."}, "notes": ["The anisotropy is for 0 K, and includes the dipolar energy. We haven't tested the orbital moments against measurements.", "The remaining notes are on the crystal's structure and ground state.", "Without a U, r²SCAN+rVV10 can turn an insulating sulfide or selenide with moments into a metal, as r²SCAN did GaV₄S₈ in our tests, though most such metals had no gap in HSE06 either.", "r²SCAN+rVV10 can give a metal moments that are too large, or that the real one lacks, and can choose the wrong order."], "caution": "The crystal's structure or ground state is in some doubt; see the notes after the results.", "structure": {"cell": {"a": 3.328, "c": 36.158}, "sites": [["V", "6c", 0, 0, 0.0769], ["Se", "6c", 0, 0, 0.2119], ["S", "6c", 0, 0, 0.3731]], "relaxed_in": "r²SCAN+rVV10", "starting_structure": "a calculated one from the Alexandria database"}, "values": {"anisotropy_constant_MJ_per_m3": -1.5, "anisotropy_energy_meV_per_magnetic_atom": -0.54, "easy_plane_at_right_angles_to": "c", "direction_is_clear_of_the_k_point_error": true, "field_that_turns_it_out_of_the_plane_T": 18, "spin_magnetisation_T": 0.21, "orbital_moments_μB": {"spins along c": {"V": -0.016, "Se": 0.004}, "spins along [1 −1 0]": {"V": -0.021, "Se": 0.01}}}, "ground_state": {"method": "r²SCAN+rVV10", "program": "dft", "energy_above_hull_meV_per_atom": 43, "magnetic_order": "ferromagnetic", "kind_of_order_is_decided_in_this_method": false}, "notes_on_the_results": {"notes": ["Spin–orbit coupling is added to the collinear state by second variation. In r²SCAN the spin moments within atomic spheres are V 1.12, Se −0.16, S −0.08 μB.", "The spins lie in the plane at right angles to c. Along c they cost 0.54 meV per magnetic atom more, so K = −1.50 MJ/m³, to within about 0.09 from the k-points and how they are summed.", "In meV per magnetic atom, the energy along [1 −1 0] less that along c is made of −0.47 from spin–orbit coupling in second variation with smearing, −0.06 from removing the smearing and −0.01 from the dipolar fields between the atoms (without a sample's shape). Half the change in each element's spin–orbit energy is V −0.03, Se −0.39, S −0.02. That splits what two elements cause together equally between them, and would add up to the first part if second order were exact.", "Orbital moments are means over a site's atoms, projected on orthogonalised (Löwdin) atomic orbitals, in second variation, and positive where parallel to the atom's spin.", "It counts as an easy plane, so no magnetic hardness is given.", "The dipolar part is summed over the spin density of the run without spin–orbit coupling. It leaves out each atom's field on itself, taking an atom to be all the points that lie nearest to it.", "In its projected form, r²SCAN sees the spin density only along the direction that is being tested, so a tilt of the spins away from that direction has no exchange field.", "The finest k-mesh has 9,801 points. The directions' energies are summed on it by tetrahedra, which have no smearing but converge more slowly with the k-mesh. The density, the spin and orbital moments and the elements' shares have a Gaussian smearing of 0.1 eV. The PAW data and the cutoff, of 495 eV, are the defaults of the DFT code.", "The remaining notes are on the crystal's structure and ground state.", "The crystal's relaxation began in space group C2/m with 6 atoms in the primitive cell, and ended within 0.03 Å of the higher symmetry of space group R-3m.", "The magnetic order is undecided, since the lowest states are too close to rank with confidence."]}, "run_times": {"this_property": ["r²SCAN single point (6 atoms, 363 k-points, spin-polarised): 43 s on 4 vCPUs (Intel Xeon).", "NumPy and SciPy, dipolar sum over the spin density: 5 s on 4 vCPUs (Intel Xeon).", "r²SCAN single point with force-theorem magnetic anisotropy, continued from the converged state, 2 runs (6 atoms, 363 k-points, spin-polarised): 5.3 min (2,904-point k-mesh for the non-self-consistent bands) and 14 min (9,801-point k-mesh for the non-self-consistent bands) on 4 vCPUs (Intel Xeon).", "Together these used 81 vCPU-minutes."]}}